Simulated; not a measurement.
{"formula": "RbVF4", "space_group": "C2/c", "property": "orbital make-up of the electronic states", "method": {"name": "r²SCAN+U (U = 1 eV on V), with Löwdin's projections of the states", "program": "our DFT code", "known_error": "In our tests on eleven compounds of Cr to Ni, VASP's U, which acts on other orbitals than our DFT code's, gave the d states 1 to 9 points more of the valence edge, in one made the lowest empty state another band's, and moved the d states' centre up by up to 0.4 eV and the anion's p down by up to 0.6 in the five where those were compared, while another choice of orbitals often changes a share by 10 to 60% of itself."}, "notes": ["Our DFT code projects the states on free atoms' orbitals, made orthogonal by Löwdin's method, and our own script averages over energy, so counts and shares are approximate.", "A shell's centre is the mean energy of the middle 80% of its filled states, over all its element's atoms, and its marks are the means around their 10% and 90% points. Its count includes its share of the bonds, so a formally empty shell has one too.", "What a shell has below the lowest energy that is counted, as in the 2s bands of N, O and F, is left out, so its count can be short.", "Energies are from the valence-band top, and states are counted down to −12 eV, or −17 for Rb 4p. A shell may have gaps between its marks, so its centre is a mean and needn't be a level. Weight in a distant band can pull a mark far out, and the centre too.", "The U lowers the filled states of the shell that it acts on and raises the empty ones, so these figures depend on its size.", "The shares of the highest filled and the lowest empty state are means over any states that are degenerate with them. Those within 0.3 eV can differ, since a flatter band nearby can outweigh that state.", "The rest of the states lies in shells that aren't named, such as most elements' outer s, or in no orbital, as between the atoms. Most metals' empty p shells aren't projected on, so their neighbours' counts and shares take in part of that weight.", "These states are calculated without spin–orbit coupling, which would split Rb 4p.", "The remaining notes are on the crystal's structure and ground state.", "In our tests on five chlorides and bromides, the gap in r²SCAN with a U was up to 1.5 eV too narrow. We have tested no fluoride, whose gap may be several eV too narrow.", "r²SCAN+U can choose the wrong magnetic order, or give one to a crystal that really has none."], "caution": "The crystal's structure or ground state is in some doubt; see the notes after the results.", "structure": {"cell": {"a": 13.778, "b": 5.371, "c": 5.307, "beta": 111.15}, "sites": [["Rb", "4e", 0, 0.2402, 0.25], ["V", "4c", 0.25, 0.25, 0], ["F", "8f", 0.1043, 0.2937, 0.8442], ["F", "8f", 0.2305, 0.0713, 0.2942]], "relaxed_in": "r²SCAN+U (U = 1 eV on V)", "starting_structure": "a calculated one from the Open Quantum Materials Database"}, "values": {"filled_shells": {"Rb 4p": {"electrons_per_atom": 6.0, "centre_eV": -10.18, "lower_mark_eV": -10.5, "upper_mark_eV": -9.9}, "V 3d": {"electrons_per_atom": 2.9, "centre_eV": -2.49, "lower_mark_eV": -6.4, "upper_mark_eV": -0.1}, "F 2p": {"electrons_per_atom": 5.7, "centre_eV": -4.83, "lower_mark_eV": -6.4, "upper_mark_eV": -3.8}}, "shares_within_0.3_eV_of_the_valence_band_top_percent": {"V 3d": 80, "F 2p": 18, "the rest": 2}, "shares_within_0.3_eV_of_the_conduction_band_bottom_percent": {"V 3d": 86, "F 2p": 12, "the rest": 2}, "shares_of_the_highest_filled_state_percent": {"V 3d": 78, "F 2p": 19, "the rest": 3}, "shares_of_the_lowest_empty_state_percent": {"V 3d": 87, "F 2p": 11, "the rest": 2}, "other_spins_edge_below_the_valence_band_top_eV": 3.58, "other_spins_edge_above_the_conduction_band_bottom_eV": 1.22, "top_and_bottom_have_opposite_spins": false}, "ground_state": {"method": "r²SCAN+U", "program": "our DFT code", "energy_above_hull_meV_per_atom": 6, "magnetic_order": "ferromagnetic", "kind_of_order_is_decided_in_this_method": false}, "notes_on_the_results": {"notes": ["The highest energy at which Rb 4p holds most of the states is −9.81 eV, and the next band begins 2.55 eV above that.", "The remaining notes are on the crystal's structure and ground state.", "The crystal lies 6 meV per atom above another structure of this formula, one built by analogy with a form of RbMnF₄, in space group Pbcm.", "The magnetic order is undecided, since the lowest states are too close to rank with confidence.", "The electrons with a U may settle in several states, and this is the lowest that a search found in this cell."]}, "run_times": {"this_property": ["Our DFT code, r²SCAN+U single point with density of states (12 atoms, 5×5×5 k-mesh, 11×11×11 k-mesh for the density of states, spin-polarised): 69 s on 16 vCPUs (Intel Xeon)."]}}